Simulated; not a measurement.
{"formula": "LaScO2Te", "space_group": "Cmcm", "property": "band gap", "method": {"name": "HSE06, without phonons or spin–orbit coupling, but for the values that name the coupling", "program": "dft", "known_error": "In our tests on 150 semiconductors to which it gave 1 to 4 eV, HSE06 missed the measured gap by 0.3 eV on average, and was up to about 1 eV too narrow in ionic ones."}, "notes": ["HSE06's band edges were sought on its k-mesh, at points where the ground state's bands lie at or near their edges, and where its own levels pointed to a narrower gap. So a place that symmetry doesn't fix is usually taken from those bands, and is only rough.", "The change that spin–orbit coupling makes to the gap is from HSE06 made self-consistent with it.", "In our tests on 16 gaps under 4 eV, HSE06 with the coupling was 0.2 eV narrower than measured on average, and it can be 1 eV narrower in an ionic crystal.", "Coordinates of k are in the reciprocal axes of the conventional cell."], "values": {"band_gap_eV": 2.17, "gap_type": "indirect", "valence_top_at": "near k = (0.29, 0, 0.29)", "conduction_bottom_at": "zone-boundary point k = (0, 1, 0)", "least_direct_gap_eV": 2.34, "least_direct_gap_at": "near k = (0.18, 0, 0.17)", "band_gap_with_spin_orbit_eV": 2.04, "least_direct_gap_with_spin_orbit_eV": 2.12}, "structure": {"cell": {"a": 5.635, "b": 12.644, "c": 5.538}, "sites": [["La", "4c", 0, 0.1035, 0.25], ["Sc", "4c", 0, 0.4358, 0.25], ["O", "8e", 0.2677, 0, 0], ["Te", "4c", 0, 0.7507, 0.25]], "relaxed_in": "r²SCAN", "starting_structure": "a calculated one from the Alexandria database"}, "ground_state": {"method": "r²SCAN", "program": "dft", "energy_above_hull_meV_per_atom": 86, "band_gap_eV": 1.79, "band_gap_with_spin_orbit_eV": 1.66, "magnetic_order": "none"}, "run_times": {"this_property": ["HSE06 single point with band energies, 2 runs (10 atoms): 10 s (3×3×3 k-mesh, bands at 3 k-points) and 17 s (48 k-points, bands at 7 k-points) on 16 vCPUs (AMD EPYC).", "HSE06+SOC single point with band energies (10 atoms, 3×3×3 k-mesh, bands at 3 k-points): 61 s on 16 vCPUs (AMD EPYC).", "Together these used 23 vCPU-minutes."]}}